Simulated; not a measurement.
{"series": "Ni on W's site in different crystals", "what_changes": "the host, in order of its band gap", "about": "These values are gathered from the members' own records, and the series may have further members that aren't given here. A pair of members is compared in the methods that have both. The methods disagree on it if two put it in opposite orders, each by more than any stated margin, and it's otherwise too close to tell if one is within that margin. Signs are counted likewise. A percentage is null where the mean size is within the margin. Agreement between methods doesn't show that they're right.", "quantities": [{"quantity": "the donor level, at which it stops being positive, in eV below the conduction-band bottom", "methods_and_checks": ["Each member is one guest atom in a supercell at one k-point, corrected for the cell's size, and usually by a larger cell in r²SCAN, which in narrow gaps has four. With VASP its structures were searched for in PBEsol and relaxed in r²SCAN, with rVV10 where that is named. The hybrids HSE06 and DD-RSH-CAM, in our DFT code, start mainly from those and from each other's, and r²SCAN's levels are set against HSE06's band edges, so the three aren't independent. Spin–orbit coupling is left out. Where an element has several sites, members may be on different ones. A value that isn't settled is left out, and the members' own records have further doubts. On 104 measured levels r²SCAN was 14% of the gap off on average, which passed our mark. It missed on 3d metals on a site and in Ge. On 105 measured levels HSE06 was 13% of the gap off on average, which passed our mark. It missed on 3d metals on a site, on interstitials and in Ge. On 98 measured levels DD-RSH-CAM was 16% of the gap off on average, which passed our mark. It missed on 3d metals on a site, on interstitials, in Ge, on single acceptors, on interstitial hydrogen and on 3d metals. The tests of the method as it's run here weren't blind: the calculation, and our rules for which values count, were refined after results on those cases had been seen, though nothing was fitted to them. In earlier blind tests against measurement, all three passed our mark on hydrogen and missed it on single donors, and r²SCAN passed it on 3d metals and missed it on single acceptors. A level in the gap is never negative, so the tally of signs says nothing here."], "members": [{"member": "WSe2 (P6_3/mmc)", "r²SCAN+rVV10": 1.27, "HSE06": 1.36, "DD-RSH-CAM": 1.43}, {"member": "WS2 (P6_3/mmc)", "note": "None was found in HSE06 and DD-RSH-CAM.", "r²SCAN+rVV10": 1.51}, {"member": "WO3 (P2_1/c)", "note": "It is (+2/0) in HSE06.", "r²SCAN": 1.87, "HSE06": 2.23, "DD-RSH-CAM": 2.35}]}, {"quantity": "the acceptor level, at which it turns negative, in eV above the valence-band top", "methods_and_checks": ["Each member is one guest atom in a supercell at one k-point, corrected for the cell's size, and usually by a larger cell in r²SCAN, which in narrow gaps has four. With VASP its structures were searched for in PBEsol and relaxed in r²SCAN, with rVV10 where that is named. The hybrids HSE06 and DD-RSH-CAM, in our DFT code, start mainly from those and from each other's, and r²SCAN's levels are set against HSE06's band edges, so the three aren't independent. Spin–orbit coupling is left out. Where an element has several sites, members may be on different ones. A value that isn't settled is left out, and the members' own records have further doubts. On 104 measured levels r²SCAN was 14% of the gap off on average, which passed our mark. It missed on 3d metals on a site and in Ge. On 105 measured levels HSE06 was 13% of the gap off on average, which passed our mark. It missed on 3d metals on a site, on interstitials and in Ge. On 98 measured levels DD-RSH-CAM was 16% of the gap off on average, which passed our mark. It missed on 3d metals on a site, on interstitials, in Ge, on single acceptors, on interstitial hydrogen and on 3d metals. The tests of the method as it's run here weren't blind: the calculation, and our rules for which values count, were refined after results on those cases had been seen, though nothing was fitted to them. In earlier blind tests against measurement, all three passed our mark on hydrogen and missed it on single donors, and r²SCAN passed it on 3d metals and missed it on single acceptors. A level in the gap is never negative, so the tally of signs says nothing here."], "members": [{"member": "WSe2 (P6_3/mmc)", "r²SCAN+rVV10": 0.68, "HSE06": 0.62, "DD-RSH-CAM": 0.5}, {"member": "WS2 (P6_3/mmc)", "r²SCAN+rVV10": 0.65, "HSE06": 0.5, "DD-RSH-CAM": 0.4}, {"member": "WO3 (P2_1/c)", "r²SCAN": 1.44, "HSE06": 1.66, "DD-RSH-CAM": 2.32}], "agreement": {"margin": 0.05, "all methods": {"on_each_member's_sign": {"agree": 3, "disagree": 0}, "on_each_pair's_order": {"agree": 2, "disagree": 0, "too_close_to_tell": 1}}, "DD-RSH-CAM against HSE06": {"on_each_member's_sign": {"agree": 3, "disagree": 0}, "on_each_pair's_order": {"agree": 3, "disagree": 0}, "mean_difference": 0.147, "mean_absolute_difference_as_percent_of_the_mean_size": 31.7, "mean_absolute_difference_in_changes_between_members_as_percent_of_their_mean_size": 67.2}, "r²SCAN+rVV10 against HSE06": {"on_each_member's_sign": {"agree": 2, "disagree": 0}, "on_each_pair's_order": {"agree": 0, "disagree": 0, "too_close_to_tell": 1}, "mean_difference": 0.105, "mean_absolute_difference_as_percent_of_the_mean_size": 18.8, "mean_absolute_difference_in_changes_between_members_as_percent_of_their_mean_size": 75.0}}}, {"quantity": "formation energy from the elements at 0 K, with the Fermi level in mid-gap, in eV", "methods_and_checks": ["The guest comes from its element at 0 K, and any atom that it replaces returns to its own, so no compound limits their chemical potentials. The Fermi level is in the middle of HSE06's gap, and each method has its own lowest charge there. The elements have r²SCAN's structures and magnetic orders in each method, but for weak moments and moves worth under 0.05 eV, and any change that r²SCAN found in a larger supercell is added in each. Unless it's noted otherwise, the r²SCAN and rev-vdW-DF2 values are VASP's, shifted by our DFT code's difference from it on single points in r²SCAN. The HSE06 value comes from the same code and supercells as its levels, with no dispersion forces. The rev-vdW-DF2 value comes from single points in VASP on r²SCAN's structures and spins, at each charge within 0.5 eV of the lowest in r²SCAN. HSE06's and rev-vdW-DF2's formation energies haven't been checked against measurements."], "members": [{"member": "WSe2 (P6_3/mmc)", "note": "HSE06's value rests on elemental Ni and W, and a hybrid is poorly suited to a magnetic metal.", "r²SCAN+rVV10": 3.4, "HSE06": 3.48, "rev-vdW-DF2": 3.3}, {"member": "WS2 (P6_3/mmc)", "note": "HSE06's value rests on elemental Ni and W, and a hybrid is poorly suited to a magnetic metal.", "r²SCAN+rVV10": 4.31, "HSE06": 4.38, "rev-vdW-DF2": 4.23}, {"member": "WO3 (P2_1/c)", "note": "The charge in mid-gap is −1 in r²SCAN, 0 in HSE06, −1 in rev-vdW-DF2. HSE06's value rests on elemental Ni and W, and a hybrid is poorly suited to a magnetic metal. The shift of VASP's values is 0.24 eV upwards.", "r²SCAN": 9.57, "HSE06": 8.44, "rev-vdW-DF2": 9.59}], "agreement": {"margin": 0.1, "all methods": {"on_each_member's_sign": {"agree": 3, "disagree": 0}, "on_each_pair's_order": {"agree": 3, "disagree": 0}}, "rev-vdW-DF2 against HSE06": {"on_each_member's_sign": {"agree": 3, "disagree": 0}, "on_each_pair's_order": {"agree": 3, "disagree": 0}, "mean_difference": 0.273, "mean_absolute_difference_as_percent_of_the_mean_size": 9.1, "mean_absolute_difference_in_changes_between_members_as_percent_of_their_mean_size": 26.8}, "r²SCAN+rVV10 against HSE06": {"on_each_member's_sign": {"agree": 2, "disagree": 0}, "on_each_pair's_order": {"agree": 1, "disagree": 0}, "mean_difference": -0.075, "mean_absolute_difference_as_percent_of_the_mean_size": 1.9, "mean_absolute_difference_in_changes_between_members_as_percent_of_their_mean_size": 1.1}}}]}